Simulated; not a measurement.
{"formula": "SrNi3Pd4O12", "space_group": "Im-3", "property": "magnetic ground state among collinear orders", "method": {"name": "r²SCAN+U (U = 2.4 eV on Ni)", "program": "dft", "known_error": "On oxides and halides with a U in our tests, it told rightly whether a magnet has a net moment or is an antiferromagnet in 158 of 184, missed measured ordered moments by 0.3 μB on average, and gave an order to 10 of 11 that really have none. Its competing phases and elements may have used any of our builds. Put on one zero, their energies agreed within 0.13 meV per atom in nine of ten, but about one magnetic run in fifty ended in another state."}, "notes": ["The moments are spins alone, and a site's is that within a sphere whose radius is about 0.4 of its atom's shortest bond.", "The polarisation is averaged over about 0.1 eV.", "Moments that are too large can reverse the polarisation's sign, as they do in iron."], "caution": "Some of these results are doubtful; see the notes after them.", "values": {"magnetic_order": "ferromagnetic", "kind_of_order_is_decided_in_this_method": false, "net_moment_μB_per_formula_unit": 5.88, "magnetisation_T": 0.32, "site_moments_μB": {"Ni": 1.57, "Pd": 0.1}, "spin_polarisation_at_fermi_level_percent": 77, "list_of_orders": [{"order": "parallel spins", "energy_meV_per_magnetic_atom": 0}, {"order": "spins opposed in 1/3 of the Ni–Ni pairs at 3.76 Å", "energy_meV_per_magnetic_atom": 0.4}, {"order": "spins opposed in all of the Ni–Ni pairs at 3.76 Å", "energy_meV_per_magnetic_atom": 3.3}, {"order": "spins opposed in 2/3 of the Ni–Ni pairs at 3.76 Å", "energy_meV_per_magnetic_atom": 8.5}]}, "structure": {"cell": {"a": 7.52}, "sites": [["Sr", "2a", 0, 0, 0], ["Ni", "6b", 0, 0.5, 0.5], ["Pd", "8c", 0.25, 0.25, 0.25], ["O", "24g", 0, 0.1783, 0.3123]], "relaxed_in": "r²SCAN+U (U = 2.4 eV on Ni)", "starting_structure": "a calculated one from the Open Quantum Materials Database"}, "ground_state": {"method": "r²SCAN+U", "program": "dft", "energy_above_hull_meV_per_atom": 96}, "notes_on_the_results": {"notes": ["By their coarse meshes of k-points, the list's energies can be several meV off.", "The magnetic order is undecided, since the lowest states are too close to rank with confidence. One of them has opposed spins and no net moment, and the values are for another.", "This is the lowest state found from ten collinear starts. The list's distances and energies, per Ni, are from rougher runs with fewer k-points, on the structure relaxed from parallel spins. With the full k-points, and relaxed only where that promised a gain, the best other state lies 1.1 meV per Ni higher. The list leaves out the state without moments, which lies at +603.", "The electrons with a U may settle in several states, and this is the lowest that a search found in this cell.", "It isn't a half-metal: the minority spin has a gap of 0.11 eV, but the Fermi level lies 0.18 eV above it.", "The crystal comes out as a metal with its U, which suits insulators: a U favours moments, and an order of charges or orbitals that would open a gap can be missed."]}}